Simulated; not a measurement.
{"formula": "Ba2MnWO6", "space_group": "Fm-3m", "property": "band gap and magnetic moments under pressure", "method": {"name": "r²SCAN+U (U = 1.7 eV on Mn and 3 eV on W), from cells of slightly less and more volume with the shape and atoms relaxed, at 0 K", "program": "dft", "known_error": "In our tests of r²SCAN on nine mostly stiff crystals without moments, the gap's dE/d ln V was on average 1.0 eV from the measured one and its dE/dP 7 meV per GPa, though a soft crystal's error per GPa can be many times that, and those tests say nothing of a magnet's slopes."}, "notes": ["The slopes leave out spin–orbit coupling, which can change them.", "The remaining notes are on the crystal's structure and ground state.", "In our tests on oxides of divalent Mn or Ni, the gap in r²SCAN with a U was mostly too narrow, by up to 1.8 eV.", "r²SCAN+U can choose the wrong magnetic order, or give one to a crystal that really has none."], "values": {"gap_slope_with_pressure_meV_per_GPa": -53.0, "gap_slope_with_log_volume_eV": 7.16, "least_direct_gap_slope_with_log_volume_eV": 7.16, "log_moment_slope_with_log_volume": 0.1, "hydrostatic_bulk_modulus_GPa": 135}, "structure": {"cell": {"a": 8.222}, "sites": [["Ba", "8c", 0.25, 0.25, 0.25], ["Mn", "4a", 0, 0, 0], ["W", "4b", 0.5, 0.5, 0.5], ["O", "24e", 0.2656, 0, 0]], "relaxed_in": "r²SCAN+U (U = 1.7 eV on Mn and 3 eV on W)", "starting_structure": "a calculated one from the Materials Project"}, "ground_state": {"method": "r²SCAN+U", "program": "dft", "energy_above_hull_meV_per_atom": 0, "band_gap_eV": 2.43, "band_gap_with_spin_orbit_eV": 2.4, "magnetic_order": "antiferromagnetic"}, "notes_on_the_results": {"notes": ["With 2% less and more volume (steps of 0.02 in ln V), and the shape and atoms relaxed, in the same magnetic order, the pressure changes by +2.83 and −2.57 GPa, which is a bulk modulus of 135 GPa.", "The r²SCAN+U gap changes by −145 meV when squeezed and by +142 meV when stretched, so dE/d ln V is 7.16 eV and dE/dP is −53.0 meV per GPa.", "The gap stays direct, so the least direct gap has nearly the same slope.", "The integral of the spin density's size, which is 0.49 μB per atom, changes by −0.20% when squeezed and by +0.18% when stretched, so d ln m/d ln V is 0.10."]}, "run_times": {"this_property": ["r²SCAN+U relaxation in a fixed cell, 5 runs (20 atoms, 196 k-points, spin-polarised): from 22 s (1 step) to 2.2 min (4 steps) on 16 vCPUs, summing to 5.4 min.", "r²SCAN+U single point with band energies, 3 runs (20 atoms, 196 k-points, bands at 21 k-points, spin-polarised): 13 to 48 s each on 16 vCPUs, summing to 94 s.", "Together these used 1.9 vCPU-hours."]}}